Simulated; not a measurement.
{"material": "β-Ga₂O₃/β-Al₀.₂₅In₀.₅Ga₁.₂₅O₃ on β-Al₀.₂₅In₀.₂₅Ga₁.₅O₃(010)", "family": "junctions of β-Ga₂O₃'s alloys", "design": {"substrate": "beta-Al0.25In0.25Ga1.5O3", "face": "010", "first": "beta-Ga2O3", "second": "beta-Al0.25In0.5Ga1.25O3"}, "junction": "β-Ga₂O₃/β-Al₀.₂₅In₀.₅Ga₁.₂₅O₃ on β-Al₀.₂₅In₀.₂₅Ga₁.₅O₃(010)", "structure": "β-gallia", "substrate": "β-Al₀.₂₅In₀.₂₅Ga₁.₅O₃", "face": "(010)", "method": {"program": "dft", "version": "0.2.0 for most permittivities and relaxations of superlattices", "settings": "PAW at 520 eV. Each layer is relaxed in r²SCAN as a strained bulk crystal. Its band edges are those of a dielectric-dependent hybrid, which is PBE0 with its share of exact exchange set once to the inverse of the layer's electronic permittivity in r²SCAN. r²SCAN adds the shifts from a finer k-mesh and from spin–orbit coupling. The potentials at the atoms of an r²SCAN superlattice line up the two layers, whose middles are held while the interfaces relax, and the barriers are the mean of its two interfaces'."}, "check_against_measurements": {"summary": "The barrier for electrons was compared with 10 measured junctions of β-(Al,Ga)₂O₃ on β-Ga₂O₃ (Bhuiyan et al., 2020, 2021 and 2023; Wakabayashi et al., 2018), each a valence offset from photoemission plus measured gaps, with up to 52% Al, which was rounded to eighths. Its mean error was 0.07 eV in a value and 0.12 eV in a change between two junctions, but nine of the ten come from one laboratory and are uncertain by 0.15 to 0.2 eV, and four are on (100), which isn't offered here since its calculated value depends by up to 0.2 eV on where the alloy's cell is cut. The barrier for holes, on which the type of alignment rests, failed its check, and the face's effect, alloys with In or more Al, other substrates and the gaps are unchecked.", "properties": {"barrier for electrons": {"bar": "met", "least_change_taken_as_resolved": "0.2 eV"}}, "failed": {"barrier for holes": "an error in a change of 0.133 eV, against a bar of 0.06 and 0.125 for predicting no change"}}, "warnings": "An alloy is one small ordered cell, the interfaces are undoped, and the atoms don't vibrate. Whether a layer could be grown, or would relax its strain, separate or take another structure, is untested.", "definitions": "The barrier for electrons is the second layer's conduction edge less the first's, and that for holes is the first's valence edge less the second's. Of the four methods, the last is the result, and the only one that the check against measurements speaks of. The substrate only sets the lattice in the plane. Strain is positive under tension, against a lattice that in an alloy is interpolated linearly between calculated ones.", "barriers_from_the_first_layer_into_the_second_eV": {"r²SCAN": {"electrons": -0.214, "holes": -0.122}, "HSE06": {"electrons": -0.255, "holes": -0.136}, "dielectric-dependent hybrid": {"electrons": -0.244, "holes": -0.111}, "that hybrid with spin–orbit coupling": {"electrons": -0.244, "holes": -0.11}}, "calculated_alignment": "straddling (type I)", "layers": [{"material": "β-Ga₂O₃", "is_an_ordered_model_of_an_alloy": false, "strains_along_the_cell_vectors_in_the_plane_percent": [0.5, 1.03], "principal_strains_in_the_plane_percent": [0.37, 1.36], "strain_along_the_growth_percent": -0.54, "mean_bonds_A": {"Ga–O": 2.004, "Ga–O in tetrahedra": 1.849}, "electronic_permittivity_r2scan": 3.79, "share_of_exact_exchange": 0.264, "orbitals_of_the_edges_r2scan": {"valence": {"O 2p": 0.986, "Ga 4p": 0.006, "Ga 3d": 0.007}, "conduction": {"O 2s": 0.315, "O 2p": 0.009, "Ga 4s": 0.662, "Ga 4p": 0.015}}, "gap_eV": {"r²SCAN": 2.922, "HSE06": 4.067, "dielectric-dependent hybrid": 4.924, "that hybrid with spin–orbit coupling": 4.925}, "structure_before_relaxing_A": {"symbols": ["O", "O", "O", "O", "O", "O", "O", "O", "O", "O", "O", "O", "Ga", "Ga", "Ga", "Ga", "Ga", "Ga", "Ga", "Ga"], "cell": [[5.838, 0.0, 0.0], [-2.859369, 12.045265, 0.0], [0.0, 0.0, 3.02342]], "positions": [[0.170384, 1.987469, 0.0], [2.792123, 2.083831, 0.0], [0.082119, 5.974451, 0.0], [2.896512, 6.070814, 0.0], [0.186507, 9.961434, 0.0], [2.808247, 10.057796, 0.0], [4.326197, 0.048181, 1.51171], [1.616192, 3.938802, 1.51171], [4.237931, 4.035164, 1.51171], [-1.259301, 8.010101, 1.51171], [1.362438, 8.106463, 1.51171], [-1.347566, 11.997084, 1.51171], [3.032682, 4.09539, 0.0], [-0.054052, 7.949875, 0.0], [1.375633, 1.927242, 1.51171], [1.602998, 10.118023, 1.51171], [4.383867, 1.084074, 0.0], [-1.405236, 10.961191, 0.0], [0.024449, 4.938559, 1.51171], [2.954182, 7.106706, 1.51171]]}, "structure_after_relaxing_A": {"symbols": ["O", "O", "O", "O", "O", "O", "O", "O", "O", "O", "O", "O", "Ga", "Ga", "Ga", "Ga", "Ga", "Ga", "Ga", "Ga"], "cell": [[5.838, 0.0, 0.0], [-2.859369, 12.045265, 0.0], [0.0, 0.0, 3.022533]], "positions": [[0.16884, 1.963235, 0.0], [2.801372, 2.093427, 0.0], [0.079957, 5.981104, 0.0], [2.898673, 6.064161, -0.0], [0.177259, 9.951838, -0.0], [2.809791, 10.08203, 0.0], [4.328358, 0.041528, 1.511267], [1.606943, 3.929206, 1.511267], [4.239475, 4.059397, 1.511267], [-1.260845, 7.985868, 1.511267], [1.371687, 8.116059, 1.511267], [-1.349727, 12.003737, 1.511267], [3.018738, 4.113832, 0.0], [-0.040108, 7.931433, 0.0], [1.389577, 1.9088, 1.511267], [1.589053, 10.136464, 1.511267], [4.38613, 1.087802, -0.0], [-1.407499, 10.957462, 0.0], [0.022186, 4.93483, 1.511267], [2.956445, 7.110435, 1.511267]]}}, {"material": "β-Al₀.₂₅In₀.₅Ga₁.₂₅O₃", "is_an_ordered_model_of_an_alloy": true, "strains_along_the_cell_vectors_in_the_plane_percent": [-0.88, -1.45], "principal_strains_in_the_plane_percent": [-1.78, -0.74], "strain_along_the_growth_percent": 0.93, "mean_bonds_A": {"In–O": 2.136, "Al–O": 1.969, "Ga–O": 2.017, "Ga–O in tetrahedra": 1.843}, "electronic_permittivity_r2scan": 3.72, "share_of_exact_exchange": 0.268, "orbitals_of_the_edges_r2scan": {"valence": {"O 2p": 0.985, "Ga 3d": 0.01}, "conduction": {"O 2s": 0.291, "O 2p": 0.058, "In 5s": 0.203, "In 5p": 0.007, "Al 3s": 0.041, "Ga 4s": 0.389, "Ga 4p": 0.01}}, "gap_eV": {"r²SCAN": 2.585, "HSE06": 3.675, "dielectric-dependent hybrid": 4.569, "that hybrid with spin–orbit coupling": 4.57}, "structure_before_relaxing_A": {"symbols": ["O", "O", "O", "O", "O", "O", "O", "O", "O", "O", "O", "O", "In", "In", "Al", "Ga", "Ga", "Ga", "Ga", "Ga"], "cell": [[5.838, 0.0, 0.0], [-2.859369, 12.045265, 0.0], [0.0, 0.0, 3.140878]], "positions": [[0.170384, 1.987469, 0.0], [2.792123, 2.083831, 0.0], [0.082119, 5.974451, 0.0], [2.896512, 6.070814, 0.0], [0.186507, 9.961434, 0.0], [2.808247, 10.057796, 0.0], [4.326197, 0.048181, 1.570439], [1.616192, 3.938802, 1.570439], [4.237931, 4.035164, 1.570439], [-1.259301, 8.010101, 1.570439], [1.362438, 8.106463, 1.570439], [-1.347566, 11.997084, 1.570439], [3.032682, 4.09539, 0.0], [-0.054052, 7.949875, 0.0], [1.375633, 1.927242, 1.570439], [1.602998, 10.118023, 1.570439], [4.383867, 1.084074, 0.0], [-1.405236, 10.961191, 0.0], [0.024449, 4.938559, 1.570439], [2.954182, 7.106706, 1.570439]]}, "structure_after_relaxing_A": {"symbols": ["O", "O", "O", "O", "O", "O", "O", "O", "O", "O", "O", "O", "In", "In", "Al", "Ga", "Ga", "Ga", "Ga", "Ga"], "cell": [[5.838, 0.0, 0.0], [-2.859369, 12.045265, 0.0], [0.0, 0.0, 3.145843]], "positions": [[0.211476, 1.853829, -0.0], [2.705002, 1.908634, 0.0], [0.094222, 5.823919, -0.0], [2.87549, 6.182939, 0.0], [0.243861, 10.137634, -0.0], [2.838409, 10.189576, -0.0], [4.355579, 0.108343, 1.572921], [1.494858, 3.737283, 1.572921], [4.32324, 3.912754, 1.572921], [-1.358604, 8.084756, 1.572921], [1.459145, 8.242397, 1.572921], [-1.376332, 12.027922, 1.572921], [2.967867, 4.052245, 0.0], [-0.011182, 7.979685, -0.0], [1.324107, 1.806068, 1.572921], [1.669306, 10.261233, 1.572921], [4.379065, 1.073936, 0.0], [-1.374452, 11.062124, -0.0], [0.021134, 4.846641, 1.572921], [2.944115, 7.160731, 1.572921]]}}], "superlattice": {"thicknesses_A": {"β-Al₀.₂₅In₀.₅Ga₁.₂₅O₃": 11.0, "β-Ga₂O₃": 10.6}, "atoms_held": [2, 5, 9, 12, 16, 19, 22, 25, 29, 32, 36, 39, 44, 47, 50, 53, 58, 61, 64, 67, 71, 74, 78, 81, 85, 88, 93, 96, 100, 103, 107, 110, 113, 116, 121, 124, 127, 130, 135, 138], "structure_before_relaxing_A": {"symbols": ["O", "O", "O", "O", "O", "O", "O", "O", "O", "O", "O", "O", "O", "O", "O", "O", "O", "O", "O", "O", "O", "O", "O", "O", "O", "O", "O", "O", "O", "O", "O", "O", "O", "O", "O", "O", "O", "O", "O", "O", "O", "O", "In", "In", "In", "In", "In", "In", "In", "Al", "Al", "Al", "Ga", "Ga", "Ga", "Ga", "Ga", "Ga", "Ga", "Ga", "Ga", "Ga", "Ga", "Ga", "Ga", "Ga", "Ga", "Ga", "Ga", "Ga", "O", "O", "O", "O", "O", "O", "O", "O", "O", "O", "O", "O", "O", "O", "O", "O", "O", "O", "O", "O", "O", "O", "O", "O", "O", "O", "O", "O", "O", "O", "O", "O", "O", "O", "O", "O", "O", "O", "O", "O", "O", "O", "Ga", "Ga", "Ga", "Ga", "Ga", "Ga", "Ga", "Ga", "Ga", "Ga", "Ga", "Ga", "Ga", "Ga", "Ga", "Ga", "Ga", "Ga", "Ga", "Ga", "Ga", "Ga", "Ga", "Ga", "Ga", "Ga", "Ga", "Ga"], "cell": [[5.838, 0.0, 0.0], [-2.859369, 12.045265, 0.0], [0.0, 0.0, 21.589316]], "positions": [[0.211476, 1.853829, 0.0], [0.211476, 1.853829, 3.145843], [0.211476, 1.853829, 6.291686], [0.211476, 1.853829, 9.437529], [2.705002, 1.908634, 3.145843], [2.705002, 1.908634, 6.291686], [2.705002, 1.908634, 9.437529], [0.094222, 5.823919, 0.0], [0.094222, 5.823919, 3.145843], [0.094222, 5.823919, 6.291686], [0.094222, 5.823919, 9.437529], [2.87549, 6.182939, 3.145843], [2.87549, 6.182939, 6.291686], [2.87549, 6.182939, 9.437529], [0.243861, 10.137634, 0.0], [0.243861, 10.137634, 3.145843], [0.243861, 10.137634, 6.291686], [0.243861, 10.137634, 9.437529], [2.838409, 10.189576, 3.145843], [2.838409, 10.189576, 6.291686], [2.838409, 10.189576, 9.437529], [4.355579, 0.108343, 1.572921], [4.355579, 0.108343, 4.718764], [4.355579, 0.108343, 7.864607], [1.494858, 3.737283, 1.572921], [1.494858, 3.737283, 4.718764], [1.494858, 3.737283, 7.864607], [1.494858, 3.737283, 11.01045], [4.32324, 3.912754, 1.572921], [4.32324, 3.912754, 4.718764], [4.32324, 3.912754, 7.864607], [-1.358604, 8.084756, 1.572921], [-1.358604, 8.084756, 4.718764], [-1.358604, 8.084756, 7.864607], [-1.358604, 8.084756, 11.01045], [1.459145, 8.242397, 1.572921], [1.459145, 8.242397, 4.718764], [1.459145, 8.242397, 7.864607], [-1.376332, 12.027922, 1.572921], [-1.376332, 12.027922, 4.718764], [-1.376332, 12.027922, 7.864607], [-1.376332, 12.027922, 11.01045], [2.967867, 4.052245, 0.0], [2.967867, 4.052245, 3.145843], [2.967867, 4.052245, 6.291686], [2.967867, 4.052245, 9.437529], [-0.011182, 7.979685, 3.145843], [-0.011182, 7.979685, 6.291686], [-0.011182, 7.979685, 9.437529], [1.324107, 1.806068, 1.572921], [1.324107, 1.806068, 4.718764], [1.324107, 1.806068, 7.864607], [1.669306, 10.261233, 1.572921], [1.669306, 10.261233, 4.718764], [1.669306, 10.261233, 7.864607], [1.669306, 10.261233, 11.01045], [4.379065, 1.073936, 0.0], [4.379065, 1.073936, 3.145843], [4.379065, 1.073936, 6.291686], [4.379065, 1.073936, 9.437529], [-1.374452, 11.062124, 3.145843], [-1.374452, 11.062124, 6.291686], [-1.374452, 11.062124, 9.437529], [0.021134, 4.846641, 1.572921], [0.021134, 4.846641, 4.718764], [0.021134, 4.846641, 7.864607], [2.944115, 7.160731, 1.572921], [2.944115, 7.160731, 4.718764], [2.944115, 7.160731, 7.864607], [2.944115, 7.160731, 11.01045], [0.16884, 1.963235, 12.521717], [0.16884, 1.963235, 15.54425], [0.16884, 1.963235, 18.566783], [2.801372, 2.093427, 12.521717], [2.801372, 2.093427, 15.54425], [2.801372, 2.093427, 18.566783], [2.801372, 2.093427, -0.0], [0.079957, 5.981104, 12.521717], [0.079957, 5.981104, 15.54425], [0.079957, 5.981104, 18.566783], [2.898673, 6.064161, 12.521717], [2.898673, 6.064161, 15.54425], [2.898673, 6.064161, 18.566783], [2.898673, 6.064161, -0.0], [0.177259, 9.951838, 12.521717], [0.177259, 9.951838, 15.54425], [0.177259, 9.951838, 18.566783], [2.809791, 10.08203, 12.521717], [2.809791, 10.08203, 15.54425], [2.809791, 10.08203, 18.566783], [2.809791, 10.08203, -0.0], [4.328358, 0.041528, 11.010451], [4.328358, 0.041528, 14.032984], [4.328358, 0.041528, 17.055517], [4.328358, 0.041528, 20.07805], [1.606943, 3.929206, 14.032984], [1.606943, 3.929206, 17.055517], [1.606943, 3.929206, 20.07805], [4.239475, 4.059397, 11.010451], [4.239475, 4.059397, 14.032984], [4.239475, 4.059397, 17.055517], [4.239475, 4.059397, 20.07805], [-1.260845, 7.985868, 14.032984], [-1.260845, 7.985868, 17.055517], [-1.260845, 7.985868, 20.07805], [1.371687, 8.116059, 11.010451], [1.371687, 8.116059, 14.032984], [1.371687, 8.116059, 17.055517], [1.371687, 8.116059, 20.07805], [-1.349727, 12.003737, 14.032984], [-1.349727, 12.003737, 17.055517], [-1.349727, 12.003737, 20.07805], [3.018738, 4.113832, 12.521717], [3.018738, 4.113832, 15.54425], [3.018738, 4.113832, 18.566783], [-0.040108, 7.931433, 12.521717], [-0.040108, 7.931433, 15.54425], [-0.040108, 7.931433, 18.566783], [-0.040108, 7.931433, -0.0], [1.389577, 1.9088, 11.010451], [1.389577, 1.9088, 14.032984], [1.389577, 1.9088, 17.055517], [1.389577, 1.9088, 20.07805], [1.589053, 10.136464, 14.032984], [1.589053, 10.136464, 17.055517], [1.589053, 10.136464, 20.07805], [4.38613, 1.087802, 12.521717], [4.38613, 1.087802, 15.54425], [4.38613, 1.087802, 18.566783], [-1.407499, 10.957462, 12.521717], [-1.407499, 10.957462, 15.54425], [-1.407499, 10.957462, 18.566783], [-1.407499, 10.957462, -0.0], [0.022186, 4.93483, 11.010451], [0.022186, 4.93483, 14.032984], [0.022186, 4.93483, 17.055517], [0.022186, 4.93483, 20.07805], [2.956445, 7.110435, 14.032984], [2.956445, 7.110435, 17.055517], [2.956445, 7.110435, 20.07805]]}, "structure_after_relaxing_A": {"symbols": ["O", "O", "O", "O", "O", "O", "O", "O", "O", "O", "O", "O", "O", "O", "O", "O", "O", "O", "O", "O", "O", "O", "O", "O", "O", "O", "O", "O", "O", "O", "O", "O", "O", "O", "O", "O", "O", "O", "O", "O", "O", "O", "In", "In", "In", "In", "In", "In", "In", "Al", "Al", "Al", "Ga", "Ga", "Ga", "Ga", "Ga", "Ga", "Ga", "Ga", "Ga", "Ga", "Ga", "Ga", "Ga", "Ga", "Ga", "Ga", "Ga", "Ga", "O", "O", "O", "O", "O", "O", "O", "O", "O", "O", "O", "O", "O", "O", "O", "O", "O", "O", "O", "O", "O", "O", "O", "O", "O", "O", "O", "O", "O", "O", "O", "O", "O", "O", "O", "O", "O", "O", "O", "O", "O", "O", "Ga", "Ga", "Ga", "Ga", "Ga", "Ga", "Ga", "Ga", "Ga", "Ga", "Ga", "Ga", "Ga", "Ga", "Ga", "Ga", "Ga", "Ga", "Ga", "Ga", "Ga", "Ga", "Ga", "Ga", "Ga", "Ga", "Ga", "Ga"], "cell": [[5.838, 0.0, 0.0], [-2.859369, 12.045265, 0.0], [0.0, 0.0, 21.589316]], "positions": [[0.174337, 1.895373, 0.111082], [0.209464, 1.850713, 3.162946], [0.211476, 1.853829, 6.291686], [0.176606, 1.899184, 9.360566], [2.70643, 1.924665, 3.144995], [2.705002, 1.908634, 6.291686], [2.722867, 1.942416, 9.381128], [0.093738, 5.972209, 0.046481], [0.123662, 5.841934, 3.171258], [0.094222, 5.823919, 6.291686], [0.077338, 5.806103, 9.422706], [2.919552, 6.229609, 3.124309], [2.87549, 6.182939, 6.291686], [2.894712, 6.2206, 9.4305], [0.186717, 9.994236, 0.028389], [0.234688, 10.12088, 3.15309], [0.243861, 10.137634, 6.291686], [0.232203, 10.101472, 9.434987], [2.841671, 10.142835, 3.149508], [2.838409, 10.189576, 6.291686], [2.831165, 10.141896, 9.420936], [4.335504, 0.058559, 1.610836], [4.355579, 0.108343, 4.718764], [4.347825, 0.08244, 7.849162], [1.506996, 3.779424, 1.579555], [1.494858, 3.737283, 4.718764], [1.512503, 3.751251, 7.86911], [1.558161, 3.864557, 11.078467], [4.357574, 3.96207, 1.58017], [4.32324, 3.912754, 4.718764], [4.315516, 3.920083, 7.874515], [-1.274167, 8.064824, 1.434872], [-1.358604, 8.084756, 4.718764], [-1.352516, 8.099346, 7.878763], [-1.311763, 8.034309, 11.139294], [1.407152, 8.204104, 1.49539], [1.459145, 8.242397, 4.718764], [1.442725, 8.232512, 7.87519], [-1.378341, 12.021313, 1.590539], [-1.376332, 12.027922, 4.718764], [-1.377917, 12.031413, 7.862649], [-1.36162, 11.990633, 10.97706], [3.016486, 4.086522, -0.006567], [2.976951, 4.089911, 3.136359], [2.967867, 4.052245, 6.291686], [2.995454, 4.096993, 9.477417], [-0.027261, 7.970042, 3.113522], [-0.011182, 7.979685, 6.291686], [-0.034271, 7.939335, 9.48247], [1.343676, 1.827829, 1.622918], [1.324107, 1.806068, 4.718764], [1.341136, 1.824457, 7.836603], [1.628726, 10.202609, 1.600013], [1.669306, 10.261233, 4.718764], [1.657504, 10.231715, 7.849529], [1.623468, 10.198272, 10.965053], [4.374899, 1.049056, 0.066909], [4.374928, 1.077342, 3.152415], [4.379065, 1.073936, 6.291686], [4.371805, 1.060827, 9.402595], [-1.386438, 11.050373, 3.156395], [-1.374452, 11.062124, 6.291686], [-1.388113, 11.028107, 9.405928], [0.049028, 4.917231, 1.570468], [0.021134, 4.846641, 4.718764], [0.02535, 4.8349, 7.854689], [2.966894, 7.215838, 1.54817], [2.944115, 7.160731, 4.718764], [2.945607, 7.177109, 7.855224], [2.947392, 7.138968, 11.037451], [0.17022, 1.928044, 12.501217], [0.16884, 1.963235, 15.54425], [0.169168, 1.921058, 18.574149], [2.788289, 2.071421, 12.524988], [2.801372, 2.093427, 15.54425], [2.790676, 2.082854, 18.574387], [2.728548, 1.94294, 0.096615], [0.088173, 5.998875, 12.510746], [0.079957, 5.981104, 15.54425], [0.104325, 6.013113, 18.552402], [2.884277, 6.038563, 12.513495], [2.898673, 6.064161, 15.54425], [2.9031, 6.076919, 18.58649], [2.89388, 6.185671, 0.040008], [0.183855, 9.978594, 12.52574], [0.177259, 9.951838, 15.54425], [0.177368, 9.964661, 18.5664], [2.801342, 10.125088, 12.506481], [2.809791, 10.08203, 15.54425], [2.802202, 10.08532, 18.582614], [2.806696, 10.134629, 0.050932], [4.340861, 0.07901, 10.965584], [4.326186, 0.051813, 14.027468], [4.328358, 0.041528, 17.055517], [4.327882, 0.05649, 20.104142], [1.600382, 3.92529, 14.040725], [1.606943, 3.929206, 17.055517], [1.551937, 3.889876, 20.003527], [4.281181, 3.99393, 11.131156], [4.245943, 4.059745, 14.05442], [4.239475, 4.059397, 17.055517], [4.317025, 4.028986, 19.949187], [-1.268907, 7.983202, 14.054843], [-1.260845, 7.985868, 17.055517], [-1.237633, 8.00075, 20.067124], [1.40945, 8.174665, 11.083483], [1.37602, 8.119531, 14.038832], [1.371687, 8.116059, 17.055517], [1.373569, 8.148436, 20.090063], [-1.351692, 11.996493, 14.029197], [-1.349727, 12.003737, 17.055517], [-1.36233, 11.982442, 20.101378], [3.005286, 4.074126, 12.571222], [3.018738, 4.113832, 15.54425], [3.009871, 4.101541, 18.531978], [-0.030112, 7.966328, 12.570803], [-0.040108, 7.931433, 15.54425], [-0.033037, 7.958031, 18.552543], [-0.01886, 7.977396, -0.019673], [1.336146, 1.856849, 10.947155], [1.383113, 1.889485, 14.021059], [1.389577, 1.9088, 17.055517], [1.334333, 1.86097, 20.119527], [1.592206, 10.157965, 14.025847], [1.589053, 10.136464, 17.055517], [1.592455, 10.17027, 20.111137], [4.374997, 1.087557, 12.503199], [4.38613, 1.087802, 15.54425], [4.370692, 1.084038, 18.575874], [-1.403125, 10.965087, 12.503474], [-1.407499, 10.957462, 15.54425], [-1.413958, 10.96183, 18.574799], [-1.398882, 10.985661, 0.063504], [0.017855, 4.900177, 11.034485], [0.022014, 4.945088, 14.026671], [0.022186, 4.93483, 17.055517], [0.035459, 4.979209, 20.064153], [2.95438, 7.098957, 14.026024], [2.956445, 7.110435, 17.055517], [2.966413, 7.165971, 20.076317]]}}, "run_times": ["r²SCAN relaxation of a strained layer in the DFT code, 2 runs (20 atoms): 23 to 34 s each on 16 vCPUs (AMD EPYC).", "r²SCAN bands and permittivity of a strained layer in the DFT code, 2 runs (20 atoms): 108 to 145 s each on 16 vCPUs (AMD EPYC, Intel Xeon).", "r²SCAN, HSE06, dielectric-dependent hybrid and spin–orbit levels of a strained layer in the DFT code, 2 runs (20 atoms): 102 to 117 s each on 16 vCPUs (AMD EPYC).", "r²SCAN relaxation of the superlattice (140 atoms): 249 s on 16 vCPUs (Intel Xeon)."]}